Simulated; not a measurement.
{"material": "amorphous SiO₂/largely crystalline HfO₂ with an oxide layer of 50% Ga and 50% Mo", "family": "dipole layers between amorphous silica and largely crystalline hafnia", "design": {"dopant": "Ga", "codopant": "Mo", "share": 50}, "added_cations_1e14_per_cm2": {"Ga": 3.63, "Mo": 3.63}, "method": "Learned potentials made this structure. NEP89 quenched the two films, and PET-MAD relaxed them, and then, with every mass set to 25 u, melted the middle of the stack at 5000 K, held it at 3200 K for 4.5 ps, cooled it to 1400 K in 9 ps and then to 100 K, and relaxed it. r²SCAN at 500 eV (PAW, Γ point, dipole correction) then relaxed it for up to 12 steps, towards 0.12 eV/Å. Atoms tagged 0 stayed where the potentials put them, and those tagged 2 moved as one body. The undoped stacks' and crystalline oxides' values were calculated beforehand in the DFT code, with the same PAW files. A threshold shift is the vacuum step of a blank, which is the same stack with a layer of HfO₂, less this stack's.", "check_against_measurements": "This method missed its check: for six elements, differences between mean shifts were 0.32 V off, where 0.25 was allowed and predicting no change gives 0.44. That supports a large change's direction, and not its size. The other quantities are unchecked. No measured shift was compared for Ga. No measured shift was compared for Mo.", "limits": "There is no silicon channel, gate metal or fixed charge, and the layer was put at the interface by hand. The potentials have no explicit long-range electrostatics. PET-MAD's energies favour large dipoles more than r²SCAN's do, so it probably exaggerates differences between layers. The slab's free faces can set its gap. The melt's height is fixed by an assumed volume for each oxide, which the added thickness mostly repeats.", "note": "This is one small glass. Its step scatters from glass to glass by 0.6 to 1.2 V, depending on the layer, so only the mean of many is a prediction. A state's shares are as the DFT code divides it among the atoms, and another division would give other shares.", "zero_of_the_shifts": "The blank only adds HfO₂ to HfO₂, which should shift nothing, yet its vacuum step lies 0.26 ± 0.05 V from that of the stack with no layer, for an unknown cause. So the zero of these shifts is unsure by about that much, and those from the blank were mostly more negative than the measured ones.", "threshold_shift_of_all_cells_V": {"mean": -0.004, "standard_error": 0.075, "cells": 128, "mean_from_the_stack_with_no_layer": 0.261}, "r2SCAN": {"vacuum_step_hafnia_less_silica_eV": -1.507, "slab_gap_eV": 2.797, "highest_filled_state_shares": {"O": 0.95, "Si": 0.0, "Hf": 0.01, "Ga": 0.02, "Mo": 0.01}, "lowest_empty_state_shares": {"O": 0.38, "Si": 0.01, "Hf": 0.03, "Ga": 0.01, "Mo": 0.58}, "threshold_shift_V": -0.078, "largest_force_left_eV_per_angstrom": 0.062, "dopants": {"Ga": {"effective_coordination_number": 4.79, "oxygen_bond_angstrom": 1.933, "share_of_its_oxygens_on_Si": 0.07, "share_of_its_oxygens_on_Hf": 0.53}, "Mo": {"effective_coordination_number": 4.1, "oxygen_bond_angstrom": 1.796, "share_of_its_oxygens_on_Si": 0.06, "share_of_its_oxygens_on_Hf": 0.41}}, "Si_O_Si_bridges": 47, "oxygens_on_one_Si": 2, "O_O_bonds": 0}, "structure_from_the_learned_potentials": {"cell_angstrom": [10.5, 10.5, 30.0], "elements": "O O Si O O O O Si O O O Si O O O Si O Si Si O O O O O O O Si O Si Si O O O Si O O Si O Si O Si O O O O Si O O Si O Si O O O O Si O O Si O O Si Si O O Si Si O Si Si O O O Hf O Hf O Hf Hf Hf Hf Hf O O O O O Hf O O O O O O O Hf O Hf O Hf O Hf O O Hf O Hf O Hf O O O Hf O O O O Hf O O O O O Hf O Hf Hf O O O Hf O Hf O O O O Hf O Hf O O O O O O Ga O O O Ga O Mo O Mo O Ga O O Ga O Mo O O Mo O O O O O", "tags": "01110110011110011111010011011001010100000110011000001100011110110000110111122212122222121112121122212221112212111122212212121121121111112222212111111111111111111111111111", "positions_angstrom": [[8.967, 6.445, 8.404], [10.001, 0.056, 12.908], [2.379, 2.886, 11.865], [4.973, 6.759, 9.976], [9.405, 0.626, 8.29], [7.976, 6.204, 12.603], [9.307, 4.989, 10.578], [9.169, 3.607, 6.535], [5.308, 5.463, 5.576], [5.642, 3.033, 13.194], [8.044, 8.931, 12.655], [7.424, 7.599, 12.02], [3.371, 7.763, 11.821], [7.286, 8.563, 8.167], [1.901, 3.538, 7.817], [0.817, 0.438, 12.052], [8.445, 0.168, 10.745], [2.051, 4.373, 9.204], [9.643, 10.374, 9.684], [2.812, 9.483, 9.902], [4.008, 9.13, 7.656], [3.653, 4.682, 9.336], [6.119, 5.39, 8.009], [0.86, 5.498, 9.077], [4.604, 10.228, 11.599], [7.547, 1.089, 13.047], [3.455, 10.267, 8.652], [8.042, 3.555, 12.263], [3.228, 9.336, 11.462], [6.698, 5.622, 6.457], [3.082, 10.198, 5.495], [0.477, 0.373, 10.457], [2.336, 0.606, 7.828], [8.466, 10.445, 12.364], [7.866, 4.524, 6.11], [1.241, 1.93, 12.475], [9.377, 0.523, 6.663], [7.292, 7.122, 6.101], [1.704, 3.716, 6.214], [3.676, 7.601, 5.361], [1.979, 0.696, 6.233], [2.027, 9.916, 12.376], [5.852, 7.68, 12.248], [3.804, 6.419, 7.541], [4.608, 0.813, 9.175], [4.542, 4.201, 13.315], [6.214, 1.896, 10.982], [8.884, 2.026, 6.211], [8.414, 7.812, 9.078], [9.402, 3.874, 8.12], [4.685, 5.792, 8.732], [0.396, 0.261, 6.086], [1.704, 3.684, 10.632], [3.015, 3.696, 13.127], [2.661, 4.949, 5.651], [9.754, 5.168, 9.025], [0.123, 4.007, 5.853], [10.147, 5.086, 13.198], [6.9, 2.426, 12.373], [4.672, 5.378, 12.222], [7.7, 7.508, 10.452], [7.172, 8.71, 6.534], [8.917, 4.934, 12.156], [3.591, 2.062, 11.214], [8.358, 9.813, 6.164], [4.127, 9.036, 6.04], [3.829, 6.07, 5.958], [2.122, 2.226, 5.657], [4.681, 6.85, 11.567], [4.812, 1.127, 10.757], [5.762, 9.239, 5.868], [9.689, 8.786, 9.346], [0.391, 8.091, 17.315], [7.088, 3.229, 19.098], [3.687, 1.708, 20.734], [3.794, 9.396, 23.104], [0.293, 5.515, 24.584], [2.041, 1.56, 24.208], [3.886, 8.419, 19.3], [7.29, 4.152, 23.114], [5.496, 5.876, 20.532], [2.043, 6.812, 24.212], [9.032, 5.562, 22.633], [7.294, 7.96, 24.639], [9.03, 0.311, 22.621], [0.292, 7.958, 24.635], [3.786, 9.678, 20.956], [0.292, 4.149, 23.11], [7.313, 9.696, 20.985], [1.968, 9.476, 19.126], [0.282, 1.654, 20.177], [5.545, 8.282, 22.824], [4.024, 0.839, 15.938], [2.041, 5.561, 22.629], [0.213, 4.378, 20.928], [0.214, 8.319, 19.34], [7.29, 2.707, 24.637], [7.292, 9.398, 23.105], [9.039, 3.036, 22.821], [9.011, 5.745, 20.49], [9.041, 8.282, 22.82], [0.291, 9.397, 23.106], [7.287, 0.265, 24.579], [8.227, 1.606, 18.127], [7.3, 8.392, 19.333], [8.974, 7.07, 18.983], [9.038, 1.561, 24.207], [5.54, 3.035, 22.823], [2.05, 0.464, 20.468], [5.544, 5.564, 22.631], [0.36, 2.16, 17.554], [9.103, 9.638, 19.111], [3.778, 3.09, 19.214], [6.945, 4.001, 17.161], [3.794, 0.262, 24.578], [2.044, 3.032, 22.818], [0.292, 2.705, 24.63], [9.052, 0.51, 20.542], [5.539, 0.312, 22.619], [3.793, 7.956, 24.635], [7.259, 4.418, 20.807], [2.042, 8.282, 22.82], [6.393, 8.282, 14.714], [5.544, 6.811, 24.217], [9.166, 7.98, 14.979], [1.53, 6.448, 16.868], [5.54, 1.558, 24.208], [0.302, 9.714, 21.022], [3.757, 4.388, 20.943], [0.284, 0.264, 24.577], [5.576, 0.613, 20.519], [7.44, 1.728, 20.587], [2.015, 5.668, 20.504], [4.852, 4.753, 14.824], [5.559, 9.714, 19.129], [9.131, 4.193, 18.781], [7.289, 5.515, 24.595], [9.041, 6.812, 24.216], [3.789, 2.704, 24.637], [3.792, 4.148, 23.111], [2.039, 0.309, 22.625], [1.973, 6.906, 18.844], [3.792, 5.514, 24.586], [3.704, 6.922, 20.72], [9.489, 0.011, 15.954], [2.764, 1.272, 18.417], [0.286, 3.292, 19.268], [6.161, 6.37, 16.599], [1.948, 4.125, 19.013], [5.32, 4.584, 18.95], [10.03, 6.202, 14.651], [5.565, 7.256, 19.032], [2.949, 0.058, 16.954], [7.47, 8.63, 17.228], [7.417, 7.563, 15.826], [0.287, 6.884, 20.783], [0.128, 8.931, 15.684], [3.564, 5.858, 16.899], [5.514, 1.998, 19.012], [8.746, 4.552, 16.758], [1.537, 10.21, 15.899], [5.031, 4.849, 16.645], [8.953, 2.9, 15.716], [3.686, 8.944, 17.258], [9.395, 1.568, 16.782], [4.232, 3.332, 17.098], [1.118, 7.249, 15.04], [7.292, 6.936, 20.831], [0.09, 5.171, 16.495], [8.315, 5.783, 15.451]]}, "structure_after_r2SCAN": {"cell_angstrom": [10.5, 10.5, 30.0], "elements": "O O Si O O O O Si O O O Si O O O Si O Si Si O O O O O O O Si O Si Si O O O Si O O Si O Si O Si O O O O Si O O Si O Si O O O O Si O O Si O O Si Si O O Si Si O Si Si O O O Hf O Hf O Hf Hf Hf Hf Hf O O O O O Hf O O O O O O O Hf O Hf O Hf O Hf O O Hf O Hf O Hf O O O Hf O O O O Hf O O O O O Hf O Hf Hf O O O Hf O Hf O O O O Hf O Hf O O O O O O Ga O O O Ga O Mo O Mo O Ga O O Ga O Mo O O Mo O O O O O", "tags": "01110110011110011111010011011001010100000110011000001100011110110000110111122212122222121112121122212221112212111122212212121121121111112222212111111111111111111111111111", "positions_angstrom": [[8.967, 6.445, 8.404], [9.973, 0.076, 12.922], [2.352, 2.866, 11.824], [4.993, 6.705, 10.014], [9.405, 0.626, 8.29], [7.897, 6.14, 12.582], [9.317, 4.989, 10.585], [9.169, 3.607, 6.535], [5.308, 5.463, 5.576], [5.612, 3.012, 13.175], [8.088, 8.879, 12.757], [7.44, 7.589, 12.043], [3.369, 7.743, 11.823], [7.286, 8.563, 8.167], [1.901, 3.538, 7.817], [0.792, 0.422, 12.061], [8.423, 0.082, 10.758], [2.042, 4.369, 9.198], [9.63, 10.359, 9.681], [2.801, 9.478, 9.896], [4.008, 9.13, 7.656], [3.638, 4.689, 9.34], [6.119, 5.39, 8.009], [0.86, 5.498, 9.077], [4.556, 10.218, 11.615], [7.495, 1.038, 13.046], [3.455, 10.267, 8.652], [7.971, 3.49, 12.147], [3.195, 9.312, 11.46], [6.698, 5.622, 6.457], [3.082, 10.198, 5.495], [0.445, 0.378, 10.467], [2.336, 0.606, 7.828], [8.449, 10.402, 12.383], [7.866, 4.524, 6.11], [1.251, 1.902, 12.48], [9.377, 0.523, 6.663], [7.292, 7.122, 6.101], [1.704, 3.716, 6.214], [3.676, 7.601, 5.361], [1.979, 0.696, 6.233], [1.978, 9.868, 12.366], [5.868, 7.774, 12.197], [3.804, 6.419, 7.541], [4.608, 0.813, 9.175], [4.505, 4.172, 13.336], [6.187, 1.837, 10.971], [8.884, 2.026, 6.211], [8.414, 7.812, 9.078], [9.402, 3.874, 8.12], [4.685, 5.792, 8.732], [0.396, 0.261, 6.086], [1.659, 3.637, 10.59], [2.981, 3.739, 13.033], [2.661, 4.949, 5.651], [9.754, 5.168, 9.025], [0.123, 4.007, 5.853], [9.962, 4.895, 13.287], [6.852, 2.37, 12.354], [4.752, 5.446, 12.382], [7.762, 7.531, 10.484], [7.172, 8.71, 6.534], [8.838, 4.865, 12.132], [3.57, 2.052, 11.186], [8.358, 9.813, 6.164], [4.127, 9.036, 6.04], [3.829, 6.07, 5.958], [2.122, 2.226, 5.657], [4.707, 6.861, 11.606], [4.78, 1.097, 10.757], [5.762, 9.239, 5.868], [9.703, 8.782, 9.306], [-0.057, 7.696, 17.447], [6.573, 2.721, 19.186], [3.145, 1.209, 20.814], [3.244, 8.869, 23.214], [-0.257, 4.987, 24.694], [1.492, 1.032, 24.317], [3.306, 7.886, 19.441], [6.74, 3.625, 23.224], [4.969, 5.361, 20.65], [1.493, 6.284, 24.322], [8.483, 5.035, 22.742], [6.745, 7.432, 24.748], [8.48, -0.216, 22.73], [-0.258, 7.43, 24.744], [3.242, 9.17, 21.081], [-0.258, 3.621, 23.219], [6.756, 9.18, 21.081], [1.427, 8.999, 19.275], [-0.255, 1.146, 20.315], [4.995, 7.754, 22.933], [3.704, 0.221, 16.077], [1.491, 5.034, 22.738], [-0.319, 3.854, 21.047], [-0.336, 7.834, 19.445], [6.74, 2.18, 24.746], [6.742, 8.87, 23.214], [8.489, 2.508, 22.93], [8.478, 5.248, 20.587], [8.491, 7.754, 22.93], [-0.259, 8.87, 23.215], [6.737, -0.262, 24.688], [7.712, 1.135, 18.187], [6.742, 7.894, 19.413], [8.429, 6.576, 19.066], [8.488, 1.034, 24.316], [4.99, 2.508, 22.932], [1.516, -0.032, 20.601], [4.994, 5.036, 22.74], [-0.136, 1.665, 17.731], [8.557, 9.146, 19.22], [3.275, 2.587, 19.278], [6.492, 3.515, 17.255], [3.244, -0.265, 24.687], [1.494, 2.505, 22.927], [-0.258, 2.178, 24.739], [8.515, -0.006, 20.663], [4.989, -0.215, 22.728], [3.243, 7.429, 24.744], [6.744, 3.899, 20.908], [1.492, 7.755, 22.93], [5.922, 7.648, 14.788], [4.994, 6.284, 24.326], [8.725, 7.545, 15.167], [1.18, 6.101, 16.949], [4.99, 1.03, 24.317], [-0.256, 9.193, 21.14], [3.243, 3.872, 21.038], [-0.266, -0.263, 24.687], [5.035, 0.098, 20.618], [6.921, 1.214, 20.671], [1.495, 5.153, 20.614], [4.628, 4.471, 14.938], [4.979, 9.222, 19.218], [8.645, 3.725, 18.872], [6.739, 4.988, 24.704], [8.491, 6.285, 24.326], [3.239, 2.177, 24.746], [3.242, 3.621, 23.221], [1.489, -0.218, 22.734], [1.502, 6.422, 18.971], [3.242, 4.987, 24.696], [3.165, 6.406, 20.878], [9.034, -0.406, 16.016], [2.314, 0.767, 18.466], [-0.226, 2.788, 19.404], [5.828, 5.898, 16.875], [1.439, 3.605, 19.139], [4.835, 4.077, 19.056], [9.646, 5.836, 14.819], [5.003, 6.76, 19.177], [2.518, -0.458, 17.04], [6.933, 8.226, 17.318], [6.967, 7.084, 15.966], [-0.243, 6.358, 20.856], [-0.303, 8.54, 15.812], [3.172, 5.41, 17.007], [5.003, 1.499, 19.124], [8.335, 4.133, 16.887], [1.103, 9.837, 15.964], [4.649, 4.393, 16.764], [8.558, 2.51, 15.847], [3.048, 8.338, 17.378], [8.924, 1.128, 16.882], [3.808, 2.884, 17.148], [0.728, 6.951, 15.165], [6.767, 6.427, 20.923], [-0.297, 4.837, 16.605], [7.9, 5.318, 15.547]]}, "run_times": ["melt and quench of 2 cells with the learned potential PET-MAD, 64 runs (170 atoms): 2,516 to 6,238 s each on 4 vCPUs (AMD EPYC, Intel Xeon).", "r²SCAN relaxation, 128 runs (170 atoms): 104 to 777 s each on 16 vCPUs (AMD EPYC, Intel Xeon).", "HSE06 single point, 4 runs (170 atoms): 717 to 987 s each on 16 vCPUs (AMD EPYC, Intel Xeon)."]}